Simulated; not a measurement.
{"property": "capture of carriers at a defect's level", "host": "germanium", "formula": "Ge", "space_group": "Fd-3m", "defect": "Ir on a site of Ge", "symbol": "Ir_Ge", "level": "(0/-1)", "series": ["Capture at the levels of Ir_Ge in germanium", "Capture at the (0/-1) level of Ir_Ge in germanium, alone and with a neighbouring defect", "Capture at the (0/-1) level of defects on a site of Ge in germanium", "Capture at the (0/-1) level of Ir on a group-IV site, in several hosts"], "method": "Every value is calculated by DFT, and not measured, in our plane-wave PAW DFT code. Each is under its method's name: the screened hybrid HSE06; DD-r²SCAN, which is r²SCAN with a share of 1/ε∞ = 0.065 of unscreened exact exchange; the middle-range hybrid HISS; or plain r²SCAN, whose gap is too narrow. The cell has 216 sites, on the measured lattice (at 298 K, doi:10.1107/S0021889875010965), with a shifted 2×2×2 k-mesh and smooth cutoffs centred on 360 eV (HSE06 and HISS) and 570 eV (DD-r²SCAN and r²SCAN). The defect's runs and the band edges take large frozen cores for Ge. Each charge's start came from a search of many sites, shapes and spins in r²SCAN and HSE06. HSE06 relaxed those starts. To find two states that a downhill path joins, one charge's structure is then given the other charge and relaxed. Each method relaxed both states at those spins, and followed each along the line through the minima, with closed shells kept unpolarised. Lower electronic states were searched for at both minima's structures, and not at the other points. The points take a looser SCF tolerance than the default, which moved a test's energy by under 0.2 meV. Where the carrier leaves its orbital on the defect, the difference of the two curves is extended as a straight line. Levels have Kumagai and Oba's correction (Phys. Rev. B 89, 195205), and count from that method's own band edges. Cross-sections follow Alkauskas, Yan and Van de Walle (Phys. Rev. B 90, 075202), on each method's anharmonic curves. All take HSE06's electron–phonon coupling with the bands within 26 meV of the edge, uncorrected for the cell's charge, and a point charge's Sommerfeld factor at HSE06's harmonic mean mass. That analysis is by our own code. There is no spin–orbit coupling, dispersion term, vibrational entropy or narrowing of the gap by vibrations.", "lab_check": {"result": "This kind missed most of the marks that were set before it was compared with measurements. Only its levels passed. The figures are HSE06's, mostly for Si, Ge and GaN, and no gate oxide or silicon nitride was checked.", "levels": "Passed in HSE06 and DD-r²SCAN, and missed in the other two. 55 of 57 were found, and missed by 0.13 eV on average (10% of the gap), and by up to 0.67. DD-r²SCAN's missed by 0.13, HISS's by 0.18 and r²SCAN's by 0.28. Differences within a host missed by 0.14 eV, which is 90% of their mean size, though those over 0.2 eV had the right sign in 93% of pairs. The only three in oxides (Ga₂O₃ and ZnO) were all about 0.4 eV too shallow (34 to 71% of their depth). HSE06's gaps of GaN and AlN are 8% too narrow, and the other hybrids' 5 to 16% too wide. Oxides' gaps may be further off.", "relaxation_energies": "Missed. 20 were too large by 0.17 eV on average (53% of the measured mean), as an offset and not a factor, and the other hybrids' were larger still. In GaN about 0.07 eV of that comes from how the measured ones are defined. Changes within a host were good to 28%, and those over 0.1 eV had the right sign in 96% of pairs. Ten phonon energies were 37% too low, largely as they leave out the ions beyond the cell.", "light": "Missed. All 16 energies were too low, by 0.45 eV on average (17%; DD-r²SCAN's missed by 12% and HISS's by 11%) and by up to 1.3 in ZnO, though changes over 0.2 eV within a host all had the right sign. Ten widths in GaN were within 11% on average, but their order was unreliable.", "cross_sections": "Missed badly. 30 of 44 got a value. The 16 that release under three times their relaxation energy were off by a median factor of 10, and by up to 10⁵. The other 14 were off by a median factor of about 6,000, and by up to 10¹⁰ or more, nearly all too low, as were all 7 at attractive centres.", "barriers": "Missed. The cross-sections' own had a value for only 11, which missed by 0.02 eV on average, or as much as their size. Of the 16 classical barriers on the curves, 8 were under 0.1 eV, and the rest were 0.12 to 2.3 eV. So a high barrier or a small cross-section here doesn't show that the real capture is slow."}, "known_error": "A random sample, of 69 levels of 25 defects, was repeated in HSE06 in a cell about twice as large, at one k-point. In gaps over 2 eV the levels moved by 0.3% of the gap on average, the relaxation energies by 1.5% of their mean and the barriers by 5% of theirs. In narrower gaps those were 1.3%, 7% and 27%, the last mostly in a few cases. Cross-sections typically moved under twofold, but at worst by over 10⁵ (in Ge). By the later, fuller set of those repeats, about one in nine distances between the minima, and one in seven Huang–Rhys factors, moved by 10% or more. Searching 26 crossings in all coordinates changed their barriers by about 20% of their mean, and lowered 5 by over 0.1 eV. In a small cell, VASP's HSE06 repeated 172 sums of the two relaxation energies to 0.3% of their mean in the wider gaps, and to 0.5% in the narrower. In one more it ended in another electronic state, and was 55% higher. A barrier that rests on an extended curve is rough. Searching 47 defects again, with three times the random moves, found a state that was over 0.1 eV lower at 5 of their 154 stable charges (3%), all in oxides.", "definitions": "Q is the mass-weighted distance along the straight line from the higher charge's minimum (x = 0) to the lower's (x = 1). A charge's relaxation energy is its energy at the other's structure above its own minimum. Its phonon energy is from the cell's curvature along Q about that minimum, and its Huang–Rhys factor counts the phonons in its relaxation. A barrier on the curves is the least classical energy at which the two states meet, with the carrier at its band's edge. Tunnelling or a crossing off the line can make a real activation energy far lower, and a repulsive centre's field adds to it. Marcus's is (released − λ)²/4λ, for the mean relaxation energy λ, where the two are within twofold. A capture is inverted if it releases more than the final charge's relaxation energy. Light's energies are vertical ones, between the level and that band's edge. They're given where they lie in the gap and both charges keep the carrier on the defect, and don't show that it glows. A width is at half height, for a Gaussian. It takes one vibration along the line for all those in the cell, and so is narrower than they would give wherever soft and stiff ones both take part. A cross-section is for direct capture by many phonons alone, into one final structure, and is the coefficient over √(3kT/m), with the density-of-states mass. It leaves out capture through excited or hydrogen-like states, other vibrations, Auger capture and light, so a real one can be far larger. The carrier is taken to be in its band, though many oxides trap holes by themselves. A host's atom between the sites, with an empty site beside it, has sometimes just swung aside by about 1 Å, with its bonds whole. A small v is a vacancy.", "notes_with_values_in_HSE06_unless_they_name_another_method": ["Some of these results are doubtful; see the notes after them."], "band_gap_eV": {"HSE06": 0.79, "DD-r²SCAN": 0.71, "HISS": 1.06, "r²SCAN": 0.45}, "level_above_valence_band_eV": {"HSE06": 0.49, "DD-r²SCAN": 0.51, "HISS": 0.63, "r²SCAN": 0.47}, "distance_between_the_minima_u½Å": {"HSE06": 3.76, "DD-r²SCAN": 3.46, "HISS": 3.64, "r²SCAN": 5.76}, "longest_move_of_an_atom_Å": {"HSE06": 0.15, "DD-r²SCAN": 0.14, "HISS": 0.15, "r²SCAN": 0.22}, "states": [{"charge": 0, "net_spin_μB": 1, "structure_in_HSE06": "One Ir lies on a 4-fold site of Ge, with 4 Ge at 2.37 to 2.38 Å.", "relaxation_energy_eV": {"HSE06": 0.18, "DD-r²SCAN": 0.16, "HISS": 0.21, "r²SCAN": 0.2}, "phonon_energy_meV": {"HSE06": 11, "DD-r²SCAN": 9, "HISS": 13}, "Huang_Rhys_factor": {"HSE06": 17.0, "DD-r²SCAN": 19.0, "HISS": 16.0}}, {"charge": -1, "net_spin_μB": 0, "structure_in_HSE06": "One Ir lies on a 4-fold site of Ge, with 4 Ge at 2.36 Å.", "relaxation_energy_eV": {"HSE06": 0.17, "DD-r²SCAN": 0.14, "HISS": 0.19}, "phonon_energy_meV": {"HSE06": 11, "DD-r²SCAN": 11, "HISS": 11}, "Huang_Rhys_factor": {"HSE06": 16.0, "DD-r²SCAN": 13.0, "HISS": 17.0}}], "electron_capture": {"reaction": "Ir_Ge(0) + e⁻ → Ir_Ge(-1)", "centre": "neutral", "energy_released_eV": {"HSE06": 0.3, "DD-r²SCAN": 0.2, "HISS": 0.43, "r²SCAN": -0.02}, "barrier_rests_on_an_extended_curve_in": "DD-r²SCAN and HISS", "barrier_on_the_curves_eV": {"HSE06": "not found, as too few points count", "DD-r²SCAN": 0.0, "HISS": "0.1 to 0.5, by where the extension begins"}, "Marcus's_barrier_eV": {"HSE06": 0.02, "DD-r²SCAN": 0.0, "HISS": 0.07}, "emitted_light_eV": {"HSE06": 0.12, "DD-r²SCAN": 0.06, "HISS": 0.24}, "its_width_at_0_K_eV": {"HSE06": 0.09, "HISS": 0.1}, "absorbed_light_that_frees_the_carrier_eV": {"HSE06": 0.48, "DD-r²SCAN": 0.36, "HISS": 0.63, "r²SCAN": 0.18}, "direct_multiphonon_cross_section_at_300_K_cm²": {"DD-r²SCAN": 4.7e-15}, "in_HSE06": {"coupling_eV_per_u½Å": 0.0069, "coupling_taken_at": "Ir_Ge(-1)", "Sommerfeld_factor_at_300_K": 1.0}}, "hole_capture": {"reaction": "Ir_Ge(-1) + h⁺ → Ir_Ge(0)", "centre": "attractive", "energy_released_eV": {"HSE06": 0.49, "DD-r²SCAN": 0.51, "HISS": 0.63, "r²SCAN": 0.47}, "barrier_rests_on_an_extended_curve_in": "HSE06, DD-r²SCAN and HISS", "barrier_on_the_curves_eV": {"HSE06": 0.16, "DD-r²SCAN": 0.22, "HISS": 0.25}, "Marcus's_barrier_eV": {"HSE06": 0.14, "DD-r²SCAN": 0.22, "HISS": 0.24}, "emitted_light_eV": {"HSE06": 0.31, "DD-r²SCAN": 0.35, "HISS": 0.43, "r²SCAN": 0.27}, "its_width_at_0_K_eV": {"HSE06": 0.1, "DD-r²SCAN": 0.1, "HISS": 0.11}, "absorbed_light_that_frees_the_carrier_eV": {"HSE06": 0.67, "DD-r²SCAN": 0.64, "HISS": 0.83}, "doubts_on_the_cross_section": "An attractive centre often captures much faster through its hydrogen-like states.", "direct_multiphonon_cross_section_at_300_K_cm²": {"HSE06": 1.3e-15, "DD-r²SCAN": 1.9e-16, "HISS": 5e-17}, "its_range_among_the_hybrids_in_decades": 1.4, "in_HSE06": {"coupling_eV_per_u½Å": 0.017, "coupling_taken_at": "Ir_Ge(0)", "Sommerfeld_factor_at_300_K": 3.2, "coefficient_at_300_K_cm³_per_s": 2.4e-08, "cross_section_cm²": {"150 K": 4.1e-17, "450 K": 4.6e-15}, "its_activation_energy_near_300_K_eV": 0.1}}, "agreement_between_methods": {"the_level_lies": {"in the gap's upper half": "HSE06, DD-r²SCAN and HISS", "outside the gap": "r²SCAN"}, "the_electron's_capture_is": {"inverted": "HSE06, DD-r²SCAN and HISS"}, "the_hole's_capture_is": {"inverted": "HSE06, DD-r²SCAN and HISS"}, "range_of_λ_among_the_hybrids_as_percent_of_its_mean": 29}, "atoms_in_HSE06": {"orbital_that_takes_the_carrier": "By Löwdin's projections at x = 0.5 and one k-point, which can make like atoms differ, it has 18% on Ir1 (mostly d), 17% on Ge3 (mostly p) and 12% on Ge4 (mostly p), and 13% on the half of the atoms that is furthest from the defect.", "bonds_and_near_distances_that_change_most_Å_from_0_to_-1": ["Ge3–Ge6 2.430 → 2.389", "Ge5–Ge4 2.430 → 2.389", "Ge6–Ge8 2.437 → 2.410", "Ge5–Ge7 2.437 → 2.410", "Ge4–Ir1 2.378 → 2.355", "Ge3–Ir1 2.377 → 2.356"], "columns": "atom | place at x = 0, in Å from the defect's middle | move to x = 1, in Å | moments at x = 0 and 1, in μB", "nearest_atoms": ["Ir1 | 0.00 0.00 0.00 | -0.15 0.00 0.00 | 0.29 0.00", "Ge1 | 1.44 1.33 1.33 | -0.07 -0.06 -0.06 | 0.02 0.00", "Ge2 | 1.44 -1.33 -1.33 | -0.07 0.06 0.06 | 0.02 0.00", "Ge3 | -1.20 1.45 -1.45 | 0.09 0.07 -0.07 | 0.09 0.00", "Ge4 | -1.21 -1.45 1.45 | 0.09 -0.07 0.07 | 0.09 0.00", "Ge5 | 0.12 -2.89 2.89 | 0.01 -0.07 0.07 | 0.04 0.00", "Ge6 | 0.12 2.89 -2.89 | 0.00 0.07 -0.07 | 0.04 0.00", "Ge7 | -1.32 -4.28 4.28 | -0.01 -0.04 0.04 | 0.03 0.00", "Ge8 | -1.32 4.28 -4.28 | -0.01 0.05 -0.05 | 0.03 0.00"]}, "curves_in_HSE06": {"columns": "x | Q in u½Å | the cell's energy in eV above its own minimum, of Ir_Ge(0) | of Ir_Ge(-1). Brackets mark a point that the curve leaves out, as one charge's electrons are changing their state there or before it, and a dash one that wasn't obtained.", "points": ["-3.98 | -14.97 | (2.538) | –", "-2.85 | -10.71 | (1.148) | (1.480)", "-0.87 | -3.25 | (0.089) | (0.348)", "0.00 | 0.00 | 0.000 | 0.175", "0.25 | 0.94 | 0.012 | 0.100", "0.50 | 1.88 | 0.046 | 0.046", "0.75 | 2.82 | 0.103 | 0.012", "1.00 | 3.76 | 0.181 | 0.000", "1.87 | 7.04 | (0.595) | 0.157", "2.68 | 10.08 | (1.145) | 0.625", "3.46 | 13.01 | – | 1.413", "4.27 | 16.06 | – | 2.597"]}, "host_crystal": {"primitive_cell_Å": ["0.0000 2.8289 -2.8289", "-2.8285 -2.8288 0.0000", "0.0000 2.8289 2.8289"], "supercell_matrix": [[3, 6, 3], [3, 0, 3], [3, 0, -3]], "nearest_image_Å": 17, "means_over_directions_in_HSE06": {"optical_permittivity": 15.36, "static_permittivity": 15.4}, "masses_of_one_band_and_valley_in_HSE06": {"electron": {"density_of_states": 0.21, "harmonic_mean": 0.12}, "hole": {"density_of_states": 0.39, "harmonic_mean": 0.077}}}, "notes_on_the_results": {"notes_with_values_in_HSE06_unless_they_name_another_method": ["In the search for starts Ir_Ge(-1) had another spin within 0.1 eV, so its spin is undecided.", "In DD-r²SCAN the curves leave out one or more points at or between the minima, from where the energy or slope breaks from their trend, so barriers beyond that are less sure.", "In HISS the range of the electron's barrier includes an extension from a point at which two orbitals seem to mix, which tends to be too high.", "In r²SCAN the level lies outside the gap, so one of the two charges would give up its carrier to a band.", "In r²SCAN the two states didn't keep one localised orbital and their own minima along the line, so there are no curves."]}, "run_times": ["HSE06 relaxation and search for lower electronic states in our DFT code, 3 runs (216 atoms): 42 to 52 s each on one H200.", "HSE06 in our DFT code: both charges' relaxations, the points of both curves, and the searches for lower electronic states (216 atoms): 417 s on one H200.", "HSE06 relaxation of the perfect supercell, and band edges in the primitive cell, in our DFT code (216 atoms): 15 s on one H100.", "HSE06 electron–phonon couplings with the band edges in our DFT code (216 atoms): 290 s on one H100.", "DD-r²SCAN in our DFT code: both charges' relaxations, the points of both curves, and the searches for lower electronic states (216 atoms): 959 s on one H200.", "DD-r²SCAN relaxation of the perfect supercell, and band edges in the primitive cell, in our DFT code (216 atoms): 26 s on one H200.", "HISS in our DFT code: both charges' relaxations, the points of both curves, and the searches for lower electronic states (216 atoms): 606 s on one H200.", "HISS relaxation of the perfect supercell, and band edges in the primitive cell, in our DFT code (216 atoms): 36 s on one H200.", "r²SCAN in our DFT code: both charges' relaxations, the points of both curves, and the searches for lower electronic states (216 atoms): 6,911 s on 32 vCPUs (AMD EPYC).", "r²SCAN relaxation of the perfect supercell, and band edges in the primitive cell, in our DFT code (216 atoms): 81 s on 32 vCPUs (AMD EPYC)."]}